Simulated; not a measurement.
{"formula": "Cs2FeCrS4", "space_group": "Fddd", "property": "electric field gradients and quadrupole couplings", "method": {"name": "r²SCAN+rVV10", "program": "dft", "known_error": "In our tests on 74 crystals, none a known magnet or with a U, 83 quadrupole couplings lay typically 10% from the measured ones, but small ones can be far off, and in four salts with nearly degenerate d orbitals Fe's Mössbauer splittings were mostly 1.6 to 3 times too large."}, "notes": ["The gradients are for atoms at rest. Vzz is the tensor's principal value of largest size. A coupling is the size of eQVzz/h, for the isotope's tabulated quadrupole moment Q (Stone, IAEA, INDC(NDS)-0833, 2021).", "The gradients are those of the magnetic state, whose order, uneven filling of the orbitals or slight distortion can give a site a gradient or an asymmetry that the structure's symmetry forbids. Where it makes a site's atoms differ, the largest is given. An NQR line leaves out the hyperfine field of that order, which would split it.", "The remaining notes are on the crystal's structure and ground state.", "r²SCAN's large moments can open a gap in a chalcogenide or pnictide of Fe, Co or Ni that is really a metal, as FeSe is, though a real gap may also be over twice as wide.", "r²SCAN+rVV10 can choose the wrong magnetic order, or give one to a crystal that really has none."], "caution": "Some of these results are doubtful; see the notes after them.", "values": {"sites": {"Cs": {"Vzz_1e21_V_per_m2": 2.53, "asymmetry": 0.48, "isotope": "133Cs", "quadrupole_coupling_size_MHz": 0.21, "highest_NQR_line_MHz": 0.044}, "Fe": {"Vzz_1e21_V_per_m2": -2.26, "asymmetry": 0.1}, "Cr": {"Vzz_1e21_V_per_m2": 2.88, "asymmetry": 0.21, "isotope": "53Cr", "quadrupole_coupling_size_MHz": 10.4, "highest_NQR_line_MHz": 5.25}, "S": {"Vzz_1e21_V_per_m2": -2.72, "asymmetry": 0.87, "Vzz_axis": "at 89° to its shortest bond (to Cr)", "isotope": "33S", "quadrupole_coupling_size_MHz": 4.57, "highest_NQR_line_MHz": 2.56}}}, "structure": {"origin_choice": 2, "cell": {"a": 5.557, "b": 13.699, "c": 24.361}, "sites": [["Cs", "16g", 0.125, 0.125, 0.4483], ["Fe", "8a", 0.125, 0.125, 0.125], ["Cr", "8b", 0.125, 0.125, 0.625], ["S", "32h", 0.1177, 0.285, 0.9251]], "relaxed_in": "r²SCAN+rVV10", "starting_structure": "a calculated one from the Alexandria database"}, "ground_state": {"method": "r²SCAN+rVV10", "program": "dft", "energy_above_hull_meV_per_atom": 12, "magnetic_order": "antiferromagnetic", "kind_of_order_is_decided_in_this_method": false}, "notes_on_the_results": {"notes": ["By Löwdin's projections, S's p orbital along the axis of Vzz holds 1.62 electrons, and the two across it 1.52 each on average. These counts move charge from anions to cations, so they compare only between sites with like neighbours, and to about 0.03 electron. In our tests an imbalance of under 0.2 electron followed the gradient poorly.", "Where the asymmetry is near 1, Vzz's sign and axis say little.", "The remaining notes are on the crystal's structure and ground state.", "The magnetic order is undecided, since the lowest states are too close to rank with confidence.", "The gap depends on the order: in r²SCAN+rVV10 and on the same k-points, another state, with a net moment of 2.0 μB per formula unit, has a gap that is 0.08 eV narrower."]}, "run_times": {"this_property": ["r²SCAN+rVV10 single point with electric field gradients (16 atoms, 80 k-points, spin-polarised): 50 s on 16 vCPUs (AMD EPYC).", "r²SCAN+rVV10 single point (16 atoms, 80 k-points, spin-polarised): 59 s on 16 vCPUs (AMD EPYC).", "Together these used 29 vCPU-minutes."]}}